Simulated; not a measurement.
{"formula": "TaCo2Rh", "space_group": "P4/mmm", "property": "magnetocrystalline anisotropy and orbital moments", "method": {"name": "r²SCAN with spin–orbit coupling, in the projected form, by second variation, summed by tetrahedra, without the spins' canting", "program": "dft", "known_error": "On 20 ferromagnetic metals in our tests, given their measured structures and orders, it had the measured easy direction for 16 and the anisotropy constant within a factor of two for 10, but another order can reverse its sign. r²SCAN has no unique form for spins that can tilt. On 60 random magnets with small cells, in the DFT code but with smearing, older PAW data and coarser k-meshes, the spin–orbit part in its multicollinear form, which we trust less, differed from the projected form's by a median of 21%, and had the other sign for 6."}, "notes": ["The anisotropy field is 2K/M, the magnetic hardness is √(K/μ₀M²), and the bound on the energy product is for a coercivity as large as that field.", "With so heavy an element, second variation can be a third off a self-consistent result.", "The anisotropy is for 0 K, and includes the dipolar energy. We haven't tested the orbital moments against measurements.", "The remaining notes are on the crystal's structure and ground state.", "r²SCAN puts the magnetic metals Cr, Fe and Co too low in energy beside many of their compounds, so one that has been made can seem unstable, most of all where that element is among its competing phases.", "r²SCAN can give a metal moments that are too large, or that the real one lacks, and can choose the wrong order."], "values": {"anisotropy_constant_MJ_per_m3": 3.02, "anisotropy_energy_meV_per_magnetic_atom": 0.49, "easy_axis": "c", "direction_is_clear_of_the_k_point_error": true, "anisotropy_field_T": 19, "magnetic_hardness_parameter": 4.78, "bound_on_the_energy_product_kJ_per_m3": 33, "spin_magnetisation_T": 0.41, "orbital_moments_μB": {"spins along c": {"Ta": -0.015, "Co": 0.06, "Rh": -0.008}, "spins along a": {"Ta": -0.013, "Co": 0.061, "Rh": -0.006}}}, "structure": {"cell": {"a": 3.701, "c": 3.782}, "sites": [["Ta", "1a", 0, 0, 0], ["Co", "2e", 0, 0.5, 0.5], ["Rh", "1c", 0.5, 0.5, 0]], "relaxed_in": "r²SCAN", "starting_structure": "a calculated one from the Alexandria database"}, "ground_state": {"method": "r²SCAN", "program": "dft", "energy_above_hull_meV_per_atom": 27, "magnetic_order": "ferromagnetic"}, "notes_on_the_results": {"notes": ["Spin–orbit coupling is added to the collinear state by second variation. In r²SCAN the spin moments within atomic spheres are Ta −0.30, Co 1.24 μB.", "The easy axis is c. Spins at right angles to it, along a, cost 0.49 meV per magnetic atom more, so K = 3.02 MJ/m³, to within about 0.16 from the k-points and how they are summed.", "In meV per magnetic atom, the energy along a less that along c is made of +0.45 from spin–orbit coupling in second variation with smearing, +0.05 from removing the smearing and −0.01 from the dipolar fields between the atoms (without a sample's shape). Half the change in each element's spin–orbit energy is Ta +0.11, Co +0.07, Rh +0.14. That splits what two elements cause together equally between them, and would add up to the first part if second order were exact.", "Orbital moments are means over a site's atoms, projected on orthogonalised (Löwdin) atomic orbitals, in second variation, and positive where parallel to the atom's spin.", "The dipolar part is summed over the spin density of the run without spin–orbit coupling. It leaves out each atom's field on itself, taking an atom to be all the points that lie nearest to it.", "In its projected form, r²SCAN sees the spin density only along the direction that is being tested, so a tilt of the spins away from that direction has no exchange field. Symmetry lets the spins cant when they lie along some of these directions. The projected form leaves out the energy of that canting, which can exceed the whole anisotropy, and reverse its sign.", "The finest k-mesh has 18,522 points. The directions' energies are summed on it by tetrahedra, which have no smearing but converge more slowly with the k-mesh. The density, the spin and orbital moments and the elements' shares have a Gaussian smearing of 0.1 eV. The PAW data and the cutoff, of 561 eV, are the defaults of the DFT code."]}, "run_times": {"this_property": ["r²SCAN single point (4 atoms, 686 k-points, spin-polarised): 40 s on 4 vCPUs (Intel Xeon).", "NumPy and SciPy, dipolar sum over the spin density: 3 s on 4 vCPUs (Intel Xeon).", "r²SCAN single point with force-theorem magnetic anisotropy, continued from the converged state, 2 runs (4 atoms, 686 k-points, spin-polarised): 4.7 min (5,488-point k-mesh for the non-self-consistent bands) and 8.9 min (18,522-point k-mesh for the non-self-consistent bands) on 4 vCPUs (Intel Xeon).", "Together these used 57 vCPU-minutes."]}}